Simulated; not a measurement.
{"formula": "CsBBr4", "space_group": "Cmcm", "property": "effective masses", "method": {"name": "r²SCAN+rVV10 without spin–orbit coupling or phonons, as the bare bands' conductivity masses, averaged over each edge's carriers at 300 K", "program": "The DFT code and BoltzTraP2 26.3.1", "known_error": "We have no test on bands as narrow as its holes', whose masses depend strongly on the functional, and whose real carriers often hop as small polarons, while in our tests the electrons' masses of 12 semiconductors were 8% off HSE06's."}, "notes": ["A carrier's mass is the harmonic mean over directions.", "The distance to the next band is the least at one k-point, among the states within 0.1 eV of the edge.", "Coordinates of k are in the reciprocal axes of the conventional cell.", "The remaining notes are on the crystal's structure and ground state.", "The gap of a halide in r²SCAN+rVV10 is typically 25 to 35% too narrow, by our tests."], "caution": "Some of these results are doubtful; see the notes after them.", "values": {"electron_mass_mₑ": 1.9, "electron_masses_by_direction_mₑ": {"along b": 1.5, "along a": 2.1, "along c": 2.5}, "electron_density_of_states_mass_mₑ": 2.0, "effective_density_of_conduction_states_at_300_K_per_cm3": 6.9e+19, "conduction_bottom_at": "zone-boundary point k = (1, 0, 0)", "distance_to_the_next_conduction_band_eV": 0.1, "hole_mass_mₑ": 6.5, "hole_masses_by_direction_mₑ": {"along a": 4.1, "along b": 5.6, "along c": 26}, "hole_density_of_states_mass_mₑ": 9.3, "effective_density_of_valence_states_at_300_K_per_cm3": 7.2e+20, "valence_top_at": "zone-boundary point k = (1, 0, 0)", "distance_to_the_next_valence_band_eV": 0.0}, "structure": {"cell": {"a": 9.995, "b": 8.964, "c": 10.514}, "sites": [["Cs", "4c", 0, 0.2108, 0.25], ["B", "4c", 0, 0.6998, 0.25], ["Br", "8f", 0, 0.1671, 0.5945], ["Br", "8g", 0.1647, 0.568, 0.25]], "relaxed_in": "r²SCAN+rVV10", "starting_structure": "a calculated one, made by putting other elements into a structure from the Materials Project or the Crystallography Open Database and relaxing it with the learned potential PET-OMat"}, "ground_state": {"method": "r²SCAN+rVV10", "program": "dft", "energy_above_hull_meV_per_atom": 58, "magnetic_order": "none"}, "notes_on_the_results": {"notes": ["HSE06 puts the conduction bottom at Γ, so the electrons' masses may differ from these.", "The remaining notes are on the crystal's structure and ground state.", "The crystal lies 58 meV per atom above another structure of this formula, one built by analogy with a form of CsFeI₄, in space group P2_1/c."]}, "run_times": {"this_property": ["r²SCAN+rVV10 single point with band energies, 6 runs (12 atoms, 32 k-points): from 8 s (bands at 26 k-points) to 23 s (bands at 320 k-points) on 16 vCPUs (AMD EPYC), summing to 80 s.", "r²SCAN+rVV10 single point with band energies (12 atoms, 32 k-points, bands at 1 k-point): 16 s on 4 vCPUs (Intel Xeon).", "BoltzTraP2, band interpolation and Boltzmann transport (12 atoms, 9 bands, 478 irreducible k-points): 9 s on 4 vCPUs (AMD EPYC).", "Together these used 23 vCPU-minutes."]}}